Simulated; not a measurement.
{"formula": "Y2Pd3Ge5", "space_group": "Ibam", "property": "relaxed structure and formation energy", "method": {"name": "r²SCAN", "program": "dft", "known_error": "On alloys and other crystals with few anions or none in our tests, it missed measured formation enthalpies by 0.05 eV per atom and volumes by 1.5% on average. Its competing phases and elements may have used any of our builds. Put on one zero, their energies agreed within 0.13 meV per atom in nine of ten, but about one magnetic run in fifty ended in another state."}, "notes": ["A learned potential took the relaxation's first steps, and DFT finished it. No distortion of lower symmetry was looked for, except any that an order of spins or orbitals brings, so the crystal may be unstable against one.", "The hull is built from a list of measured and predicted phases of these elements, in the same method. Most of those were relaxed by a learned potential and then loosely by DFT, which in a few left the potential's cell as it was.", "In our tests the cohesive energies of 22 transition metals missed by 0.4 eV per atom on average, and a compound carries its elements' errors in proportion.", "The states at the Fermi level are averaged over about 0.1 eV.", "A label such as Pd1 counts that element's sites, in the structure's order.", "The formation energy is relative to hcp Y (ferromagnetic in r²SCAN, unlike the real metal; the moments lower that metal by about 40 meV per Y atom), fcc Pd (ferromagnetic in r²SCAN, unlike the real metal; the moments lower that metal by about 10 meV per Pd atom) and diamond Ge.", "Our list of phases has no other structure of this formula, so none was compared."], "structure": {"cell": {"a": 10.183, "b": 11.82, "c": 6.147}, "sites": [["Y", "8j", 0.2286, 0.3698, 0], ["Pd", "4a", 0, 0, 0.25], ["Pd", "8j", 0.1108, 0.6419, 0], ["Ge", "4b", 0.5, 0, 0.25], ["Ge", "8g", 0, 0.2236, 0.25], ["Ge", "8j", 0.1575, 0.1051, 0]], "relaxed_in": "r²SCAN", "before_relaxation": {"source": "a calculated one from the Alexandria database", "space_group": "Ibam", "cell": {"a": 10.311, "b": 11.925, "c": 6.159}, "sites": [["Y", "8j", 0.2281, 0.3695, 0], ["Pd", "4a", 0, 0, 0.25], ["Pd", "8j", 0.1124, 0.6422, 0], ["Ge", "4b", 0.5, 0, 0.25], ["Ge", "8g", 0, 0.2242, 0.25], ["Ge", "8j", 0.1578, 0.1046, 0]]}}, "values": {"formation_energy_eV_per_atom": -0.708, "energy_above_hull_meV_per_atom": 33, "cohesive_energy_eV_per_atom": 4.7, "band_gap_eV": 0.0, "states_at_fermi_level_per_eV_per_atom": 0.31, "unenhanced_sommerfeld_coefficient_mJ_per_K2_per_mol_of_atoms": 0.73, "density_g_per_cm3": 7.72, "volume_Å3_per_atom": 18.5, "magnetic_order": "none", "dimensions_of_bonding": 3, "is_polar": false, "nearest_neighbours_Å": {"Pd–Ge": 2.4, "Y–Ge": 3.01}, "neighbours": {"Y": "10 Ge at 3.01 to 3.35 Å and 7 Pd at 3.15 to 3.52 Å", "Pd1": "6 Ge (4 at 2.55 and 2 at 2.64 Å), 2 Pd at 3.07 Å and 4 Y at 3.52 Å", "Pd2": "5 Ge (1 at 2.40, 2 at 2.48 and 2 at 2.54 Å) and 3 Y (1 at 3.15 and 2 at 3.30 Å)", "Ge1": "4 Pd at 2.54 Å, 2 Ge at 3.07 Å and 4 Y at 3.19 Å", "Ge2": "3 Pd (2 at 2.48 and 1 at 2.64 Å), 2 Ge at 2.63 Å and 4 Y (2 at 3.28 and 2 at 3.35 Å) [3 more Ge at 3.07 to 3.27 Å]", "Ge3": "3 Pd (1 at 2.40 and 2 at 2.55 Å), 2 Ge at 2.63 Å and 4 Y (1 at 3.01, 1 at 3.21 and 2 at 3.30 Å)"}, "lowest_mixture_of_other_formulas": [{"formula": "YPd2Ge2", "space_group": "I4/mmm", "share_of_atoms": 0.667, "formation_energy_eV_per_atom": -0.837, "structure_is_by_analogy": true}, {"formula": "Y2PdGe6", "space_group": "Cmce", "share_of_atoms": 0.3, "formation_energy_eV_per_atom": -0.611, "structure_is_by_analogy": true}, {"formula": "Ge", "share_of_atoms": 0.033}], "energy_above_that_mixture_meV_per_atom": 33}, "notes_on_the_results": {"notes": ["The relaxed crystal is itself among the listed phases, one built by analogy with a form of Sm₂Pd₃Ge₅.", "No lower state came from starting with parallel spins."]}, "run_times": {"relaxation_and_ground_state": ["The learned potential PET-MAD, first guess at the structure, which DFT may not use (20 atoms): 9 s on 4 vCPUs (AMD EPYC).", "r²SCAN single point, 2 runs (20 atoms): 29 s (96 k-points, light settings) and 39 s (32 k-points, spin-polarised) on 4 vCPUs (Intel Xeon).", "r²SCAN single point, 3 runs (20 atoms): from 17 s (96 k-points, spin-polarised, light settings) to 23 s (288 k-points) on 16 vCPUs (Intel Xeon), summing to 62 s.", "r²SCAN relaxation (20 atoms, 96 k-points, 4 steps): 19 s on 16 vCPUs (Intel Xeon).", "r²SCAN single point with band energies, 4 runs (20 atoms, 144 k-points): from 19 s (bands at 35 k-points) to 81 s (bands at 358 k-points) on 16 vCPUs (Intel Xeon), summing to 2.4 min.", "Together these used 65 vCPU-minutes."]}}